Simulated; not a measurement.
{"formula": "ScPd14In", "space_group": "P4/mmm", "property": "relaxed structure and formation energy", "method": {"name": "r²SCAN", "program": "dft", "known_error": "On alloys and other crystals with few anions or none in our tests, it missed measured formation enthalpies by 0.05 eV per atom and volumes by 1.5% on average. Its competing phases and elements may have used any of our builds. Put on one zero, their energies agreed within 0.13 meV per atom in nine of ten, but about one magnetic run in fifty ended in another state."}, "notes": ["A learned potential took the relaxation's first steps, and DFT finished it. No distortion of lower symmetry was looked for, except any that an order of spins or orbitals brings, so the crystal may be unstable against one.", "The hull is built from a list of measured and predicted phases of these elements, in the same method. Most of those were relaxed by a learned potential and then loosely by DFT, which in a few left the potential's cell as it was.", "In our tests the cohesive energies of 22 transition metals missed by 0.4 eV per atom on average, and a compound carries its elements' errors in proportion.", "The states at the Fermi level are averaged over about 0.1 eV.", "A label such as Pd1 counts that element's sites, in the structure's order.", "The formation energy is relative to hcp Sc (ferromagnetic in r²SCAN, unlike the real metal; the moments lower that metal by about 40 meV per Sc atom), fcc Pd (ferromagnetic in r²SCAN, unlike the real metal; the moments lower that metal by about 10 meV per Pd atom) and tetragonal In.", "Our list of phases has no other structure of this formula, so none was compared."], "structure": {"cell": {"a": 5.588, "c": 7.877}, "sites": [["Sc", "1a", 0, 0, 0], ["Pd", "1b", 0, 0, 0.5], ["Pd", "1d", 0.5, 0.5, 0.5], ["Pd", "2e", 0, 0.5, 0.5], ["Pd", "2f", 0, 0.5, 0], ["Pd", "8r", 0.2486, 0.2486, 0.251], ["In", "1c", 0.5, 0.5, 0]], "relaxed_in": "r²SCAN", "before_relaxation": {"source": "a calculated one from the Alexandria database", "space_group": "P4/mmm", "cell": {"a": 5.666, "c": 7.901}, "sites": [["Sc", "1a", 0, 0, 0], ["Pd", "1b", 0, 0, 0.5], ["Pd", "1d", 0.5, 0.5, 0.5], ["Pd", "2e", 0, 0.5, 0.5], ["Pd", "2f", 0, 0.5, 0], ["Pd", "8r", 0.2485, 0.2485, 0.2511], ["In", "1c", 0.5, 0.5, 0]]}}, "values": {"formation_energy_eV_per_atom": -0.346, "energy_above_hull_meV_per_atom": 19, "cohesive_energy_eV_per_atom": 4.34, "band_gap_eV": 0.0, "states_at_fermi_level_per_eV_per_atom": 0.96, "unenhanced_sommerfeld_coefficient_mJ_per_K2_per_mol_of_atoms": 2.27, "density_g_per_cm3": 11.14, "volume_Å3_per_atom": 15.37, "magnetic_order": "none", "dimensions_of_bonding": 3, "is_polar": false, "nearest_neighbours_Å": {"Pd–Pd": 2.78, "Pd–In": 2.79, "Sc–Pd": 2.79}, "neighbours": {"Sc": "12 Pd at 2.79 Å [cuboctahedron]", "Pd1, Pd2 and Pd3": "12 Pd at 2.78 to 2.79 Å [cuboctahedron]", "Pd4": "2 Sc at 2.79 Å, 2 In at 2.79 Å and 8 Pd at 2.80 Å [cuboctahedron]", "Pd5": "10 Pd at 2.78 to 2.81 Å, 1 Sc at 2.79 Å and 1 In at 2.80 Å [cuboctahedron]", "In": "12 Pd (4 at 2.79 and 8 at 2.80 Å) [cuboctahedron]"}, "shortest_distances_of_other_pairs_Å": {"Sc–In": 3.95}, "lowest_mixture_of_other_formulas": [{"formula": "ScPd8", "space_group": "I4/mmm", "share_of_atoms": 0.562, "formation_energy_eV_per_atom": -0.417, "structure_is_from": "Alexandria"}, {"formula": "Pd8In", "space_group": "I4/mmm", "share_of_atoms": 0.281, "formation_energy_eV_per_atom": -0.231, "structure_is_from": "Alexandria"}, {"formula": "Pd4In", "space_group": "I4/m", "share_of_atoms": 0.156, "formation_energy_eV_per_atom": -0.414, "structure_is_from": "our own calculations"}], "energy_above_that_mixture_meV_per_atom": 19}, "notes_on_the_results": {"notes": ["No lower state came from starting with parallel or opposed spins."]}, "run_times": {"relaxation_and_ground_state": ["The learned potential PET-MAD, first guess at the structure, which DFT may not use (16 atoms): 13 s on 4 vCPUs (AMD EPYC).", "r²SCAN single point, 15 runs (16 atoms): from 25 s (150 k-points, light settings) to 80 s (150 k-points, spin-polarised, light settings) on 4 vCPUs (Intel Xeon), summing to 13 min.", "r²SCAN single point, 6 runs: from 12 s (16 atoms, 864 k-points) to 32 s (16 atoms, 150 k-points, spin-polarised, light settings) on 16 vCPUs, summing to 2.1 min.", "r²SCAN relaxation (16 atoms, 150 k-points, 4 steps): 18 s on 16 vCPUs (Intel Xeon).", "r²SCAN single point with band energies (16 atoms, 245 k-points, bands at 100 k-points): 18 s on 16 vCPUs (Intel Xeon).", "Together these used 95 vCPU-minutes."]}}